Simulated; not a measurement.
{"formula": "SrPtBi", "space_group": "Pnma", "property": "electric field gradients and quadrupole couplings", "method": {"name": "r²SCAN+rVV10", "program": "dft", "known_error": "These runs use's own PAW data, which differ from the ground state's."}, "notes": ["Spin–orbit coupling is left out, which can move the gradients at and beside Pt and Bi. In our tests it moved some heavy elements' by next to nothing, and Bi's in Bi₂Se₃ by over half.", "We haven't compared a gradient at Pt with measurement, so the known error doesn't cover it."], "caution": "Some of these results are doubtful; see the notes after them.", "values": {"sites": {"Sr": {"Vzz_1e21_V_per_m2": 0.72, "asymmetry": 0.14, "isotope": "87Sr", "quadrupole_coupling_size_MHz": 5.34, "highest_NQR_line_MHz": 0.889}, "Pt": {"Vzz_1e21_V_per_m2": 7.43, "asymmetry": 0.48}, "Bi": {"Vzz_1e21_V_per_m2": 19.9, "asymmetry": 0.29, "Vzz_axis": "at 76° to its shortest bond (to Pt)", "isotope": "209Bi", "quadrupole_coupling_size_MHz": 203, "highest_NQR_line_MHz": 33.6}}}, "structure": {"cell": {"a": 7.791, "b": 4.792, "c": 8.231}, "sites": [["Sr", "4c", 0.0112, 0.25, 0.1943], ["Pt", "4c", 0.3021, 0.25, 0.9124], ["Bi", "4c", 0.1796, 0.25, 0.5884]], "relaxed_in": "r²SCAN+rVV10", "starting_structure": "a calculated one from the Alexandria database"}, "ground_state": {"method": "r²SCAN+rVV10", "program": "dft", "energy_above_hull_meV_per_atom": 0, "magnetic_order": "none"}, "notes_on_the_results": {"notes": ["The gradients are for atoms at rest. Vzz is the tensor's principal value of largest size. A coupling is the size of eQVzz/h, for the isotope's tabulated quadrupole moment Q (Stone, IAEA, INDC(NDS)-0833, 2021, and for Bi arXiv:2503.19488).", "By Löwdin's projections in the DFT code, Bi's p orbital along the axis of Vzz holds 1.10 electrons, and the two across it 1.17 each on average. These counts move charge from anions to cations, so they compare only between sites with like neighbours, and to about 0.03 electron. In our tests an imbalance of under 0.2 electron followed the gradient poorly.", "The gradient at Pt is what is left of large parts that cancel.", "At Sr and Pt, a coarser mesh of k-points may change the gradient by up to a quarter, or by 0.04 × 10²¹ V/m² where it is small.", "The remaining notes are on the crystal's structure and ground state.", "Only estimates put some other structures of this formula higher, so one may still be lower. They rest partly on a stored DFT result in the DFT code's r²SCAN, shifted by a fit to the scale of the DFT code's r²SCAN+rVV10, and partly on a structure that a learned potential relaxed, and DFT didn't."]}, "run_times": {"this_property": ["r²SCAN+rVV10 single point with electric field gradients (12 atoms, 600 k-points): 3.3 min on 4 vCPUs (Intel Xeon).", "r²SCAN+rVV10 single point with electric field gradients on a coarser k-mesh as a check (12 atoms, 300 k-points): 68 s on 4 vCPUs (Intel Xeon).", "r²SCAN+rVV10 single point (12 atoms, 300 k-points): 20 s on 16 vCPUs (AMD EPYC).", "Together these used 23 vCPU-minutes."]}}